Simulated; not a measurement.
{"formula": "Mg2Ni3Ge", "space_group": "P6_3/mmc", "property": "plasma frequency and Fermi velocity", "method": {"name": "r²SCAN", "program": "The DFT code and BoltzTraP2 26.3.1", "known_error": "In our tests on 28 metals, its plasma frequencies missed the measured ones by 13% in the median and were mostly too high, most of all in the magnets Fe and FeSn, at 1.7 and 2.6 times the measured."}, "notes": ["BoltzTraP2 interpolated the bands from 630 irreducible k-points. The sums over the Fermi surface are at 300 K, without spin–orbit coupling. The plasma frequency is Drude's, unscreened. All electrons are taken to have one mean free path λ, which isn't calculated. Correlations that make electrons heavier are left out."], "structure": {"cell": {"a": 4.955, "c": 7.556}, "sites": [["Mg", "4f", "1/3", "2/3", 0.0645], ["Ni", "6h", 0.8285, 0.657, 0.25], ["Ge", "2a", 0, 0, 0]], "relaxed_in": "r²SCAN", "starting_structure": "a calculated one from the Alexandria database"}, "values": {"plasma_frequency_eV": 3.47, "rms_fermi_velocity_1e5_m_per_s": 4.05, "resistivity_times_mean_free_path_1e-16_ohm_m2": 18.2, "lowest_plasma_frequency_eV": 2.87, "highest_plasma_frequency_eV": 4.44, "resistivity_times_mean_free_path_along_best_axis_1e-16_ohm_m2": 11.5, "resistivity_times_mean_free_path_along_worst_axis_1e-16_ohm_m2": 25.8}, "ground_state": {"method": "r²SCAN", "program": "dft", "energy_above_hull_meV_per_atom": 0, "magnetic_order": "none"}, "notes_on_the_results": {"notes": ["The plasma frequency is 2.87 eV in the ab plane and 4.44 along c, with a root mean square of 3.47. On their own k-mesh, these sums have 0.38 states per eV and atom at the Fermi level.", "The resistivity times λ is 25.8 × 10⁻¹⁶ Ω m² in the ab plane and 11.5 along c, with a harmonic mean of 18.2."]}, "run_times": {"this_property": ["r²SCAN single point with band energies (12 atoms, 384 k-points, bands at 56 k-points): 18 s on 4 vCPUs (AMD EPYC).", "r²SCAN single point with band energies, 6 runs (12 atoms, 384 k-points): from 11 s to 32 s (both of those: bands at 320 k-points) on 16 vCPUs, summing to 1.9 min.", "BoltzTraP2, band interpolation and Boltzmann transport, 4 runs (12 atoms, 9 bands): from 3 s (56 irreducible k-points) to 6 s (630 irreducible k-points) on 4 vCPUs, summing to 16 s.", "Together these used 32 vCPU-minutes."]}}